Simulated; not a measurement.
{"formula": "In2Ge2O7", "space_group": "C2/m", "property": "electric field gradients and quadrupole couplings", "method": {"name": "r²SCAN", "program": "dft", "known_error": "In our tests on 74 crystals, 83 quadrupole couplings of various elements lay typically 10% from the measured ones, and within 25% four times in five, though small ones can be far off."}, "notes": ["The gradients are for atoms at rest. Vzz is the tensor's principal value of largest size. A coupling is the size of eQVzz/h, for the isotope's tabulated quadrupole moment Q (Stone, IAEA, INDC(NDS)-0833, 2021). A site's number counts its element's sites in the structure's order.", "Spin–orbit coupling is left out, which can move the gradients at and beside In. In our tests it moved some heavy elements' by next to nothing, and Bi's in Bi₂Se₃ by over half.", "The remaining notes are on the crystal's structure and ground state.", "The gap in r²SCAN is typically 20 to 30% too narrow, by our tests."], "caution": "Some of these results are doubtful; see the notes after them.", "structure": {"cell": {"a": 6.7, "b": 8.825, "c": 4.944, "beta": 102.47}, "sites": [["In", "4g", 0, 0.3072, 0], ["Ge", "4i", 0.2338, 0, 0.407], ["O", "2c", 0, 0, 0.5], ["O", "4i", 0.4087, 0, 0.7269], ["O", "8j", 0.2399, 0.1654, 0.2116]], "relaxed_in": "r²SCAN", "starting_structure": "a measured one from the Crystallography Open Database"}, "values": {"sites": {"In": {"Vzz_1e21_V_per_m2": 6.06, "asymmetry": 0.7, "Vzz_axis": "at 81° to its shortest bond (to O)", "isotope": "115In", "quadrupole_coupling_size_MHz": 113, "highest_NQR_line_MHz": 18.1}, "Ge": {"Vzz_1e21_V_per_m2": 5.43, "asymmetry": 0.26, "isotope": "73Ge", "quadrupole_coupling_size_MHz": 25.7, "highest_NQR_line_MHz": 4.26}, "O1": {"Vzz_1e21_V_per_m2": 14.0, "asymmetry": 0.05, "isotope": "17O", "quadrupole_coupling_size_MHz": 8.66, "highest_NQR_line_MHz": 2.6}, "O2": {"Vzz_1e21_V_per_m2": 8.85, "asymmetry": 0.97, "isotope": "17O", "quadrupole_coupling_size_MHz": 5.48, "highest_NQR_line_MHz": 1.46}, "O3": {"Vzz_1e21_V_per_m2": -8.84, "asymmetry": 1.0, "isotope": "17O", "quadrupole_coupling_size_MHz": 5.47, "highest_NQR_line_MHz": 1.45}}}, "ground_state": {"method": "r²SCAN", "program": "dft", "energy_above_hull_meV_per_atom": 0, "magnetic_order": "none"}, "notes_on_the_results": {"notes": ["By Löwdin's projections, In's p orbital along the axis of Vzz holds 0.35 electrons, and the two across it 0.37 each on average. These counts move charge from anions to cations, so they compare only between sites with like neighbours, and to about 0.03 electron. So small an imbalance says little about the gradient.", "Where the asymmetry is near 1, Vzz's sign and axis say little."]}, "run_times": {"this_property": ["r²SCAN single point with electric field gradients (11 atoms, 288 k-points): 8 s on 4 vCPUs (AMD EPYC).", "r²SCAN single point (11 atoms, 288 k-points): 26 s on 4 vCPUs (Intel Xeon).", "Together these used 2.3 vCPU-minutes."]}}